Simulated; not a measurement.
{"subject": "Diffusion of one Ir adatom on Cu(100) under 1.5% of biaxial tension", "series": ["Adatoms on Cu(100) under 1.5% of biaxial tension, in which the adatom changes", "Ir adatoms on Cu(100), under strain, in which the biaxial strain changes"], "substrate": "The cell has Cu₈₀ and one adatom, in 10.22 × 10.22 Å at 90°, and is 22.6 Å high. It was cut from the fcc crystal (a = 3.561 Å in r²SCAN+rVV10), with close-packed rows along x, and its lowest 32 atoms are held. The clean slab was relaxed in each semilocal method, also from one random shake, which found nothing lower by over 0.02 eV. No other reconstruction was tried, whatever the real face does.", "method": {"r²SCAN+rVV10": "Plane-wave PAW in the DFT code, with a cutoff of 570 eV (the middle of a smooth one), 3 × 3 k-points centred on Γ, Gaussian smearing of 0.15 eV extrapolated to zero, and a dipole correction. Spin is collinear, with a free moment. Each site and saddle is converged to 0.03 eV/Å on DFT's own forces, and each saddle's DFT curvature along its path is negative or nearly zero, unless a doubt says otherwise. Forces had an SCF tolerance of 1e-6 eV an atom, which is looser than the default. Each energy had the default, and the program's search for lower electronic states.", "PBEsol": "Converged in the same way at its own lattice constant (+0.1%), with a cutoff of 420 eV. Its points began at r²SCAN+rVV10's, and it had no search of its own for other sites or paths.", "RPBE": "Converged in the same way at its own lattice constant (+3.2%), with a cutoff of 420 eV. Its points began at r²SCAN+rVV10's, and it had no search of its own for other sites or paths.", "search": "The learned potential PET-MAD-S v1.6.0, corrected to this case's 14 r²SCAN+rVV10 points, proposed the structures. From 5 unlike places it found 2 sites and traced 1 path between sites, and 2 exchanges with one surface atom, of which DFT followed the lowest if it came within about 0.6 eV of the hops. Every energy here is DFT's, but which sites a saddle joins, and the stability of each point in other directions, rest on that corrected potential.", "left_out": "The energies have no zero-point or thermal part, and no spin–orbit coupling. The cell is neutral, and the surface has no defects but those named."}, "known_errors": ["No measurement on a strained, capped, alloyed or partly covered metal was compared. Against 87 measured barriers on flat faces, mostly of metals, r²SCAN+rVV10's median error is 26% (0.08 eV), more often too high than too low, which misses our mark of 20%. Between cases that share an adatom or a substrate and differ by over 0.1 eV, it has the right order in 169 of 186 pairs, with a mean error of 47% of the mean difference. The measurements have errors too, and those of different laboratories sometimes differ severalfold. On the 67 that all three have, the median errors are 25% in r²SCAN+rVV10, 26% in PBEsol and 19% in RPBE.", "Against 26 measured adsorption energies of metal atoms, nearly all on metals, r²SCAN+rVV10's median error is 26% (0.53 eV; always guessing the measured median gives 15%), and it binds too strongly in 21. That misses our mark of 10%.", "A harder search from other starts, begun on another potential, was made for 24 random cases of this sort. It changed none of 31 barriers by over 0.03 eV, and 2 more had a value in only one of the searches. Rearranged structures are only met by chance, and it met one over 0.1 eV below the usual search's lowest in 1 of those cases. In one its lowest site was 1.6 eV (20%) higher.", "In 15 random cases on flat metals, two more layers with a finer k-mesh and more vacuum changed barriers by a mean of 0.01 eV (2% of their mean size) and at most 0.03 eV, and adsorption energies by a mean of 0.04 eV (1% or less of their mean size) and at most 0.14 eV. In 1 case the larger cell gave no barrier. In one more the two cells' lowest sites were unlike structures, 2.8 eV apart.", "In 11 random cases on flat metals, a wider cell changed barriers by a mean of 0.01 eV (3% of their mean size) and at most 0.07 eV, and adsorption energies by a mean of 0.04 eV (1% of their mean size) and at most 0.11 eV. In one more the two cells' lowest sites were unlike structures, 1.1 eV apart."], "meanings": "An adsorption energy is from the clean slab and the free atom, and is negative where the atom binds. A barrier for hopping is the highest saddle on the lowest route that was found from the adatom's lowest site to a copy of it, less that site's energy. A structure counts as rearranged, and not as a site, if an atom of the slab has left its place, or if the adatom lies over 2 Å below where it would touch the slab from above (by covalent radii). In an exchange the adatom takes a surface atom's place, and that atom becomes the adatom. Its barrier also counts from the lowest site.", "energies_eV": {"barrier for hopping, in the easiest direction": {"r²SCAN+rVV10": 1.166, "PBEsol": 1.24, "RPBE": 1.133}, "barrier for exchange with a surface atom": {"r²SCAN+rVV10": 0.525, "PBEsol": 0.499, "RPBE": 0.443}, "adsorption energy": {"r²SCAN+rVV10": -5.089, "PBEsol": -5.808, "RPBE": -4.35}, "energy after an exchange, from the adatom's lowest site": {"r²SCAN+rVV10": -1.097}}, "agreement_between_methods": ["The barrier for hopping spans 0.107 eV among these 3 methods, or 9% of their mean size.", "The adsorption energy spans 1.458 eV among these 3 methods, or 29% of their mean size.", "Of the easiest hop and exchange, exchange is lower in r²SCAN+rVV10, PBEsol and RPBE.", "They agree on the sign of each energy that more than one of them gives."], "rates_per_second": {"about": "At 25, 100, 250 and 400 °C, for crossing one copy of that saddle from the site that its barrier counts from, by transition-state theory with no tunnelling or recrossing. Every method takes r²SCAN+rVV10's prefactors, which treat the adatom alone, on a held slab, as a quantum harmonic oscillator. The prefactors haven't been checked against measurements, and an error of 0.1 eV in a barrier changes a rate 49-fold at 25 °C and 5.6-fold at 400 °C.", "hopping, in the easiest direction": {"prefactor": "3.1e12, 3.1e12, 3.1e12, 3.1e12 (from vibrations of 3.4, 3.4 and 3.9 THz at the site, and 3.5 and 4.2 THz across the saddle)", "r²SCAN+rVV10": "6.0e-8, 5.5e-4, 1.8e1, 5.7e3", "PBEsol": "3.4e-9, 5.5e-5, 3.5e0, 1.6e3", "RPBE": "2.2e-7, 1.5e-3, 3.7e1, 1.0e4", "fastest_over_slowest": "64, 28, 11, 6.3"}, "exchange with a surface atom": {"prefactor": "3.1e12, 3.1e12, 3.1e12, 3.1e12 (assumed to be that for hopping in the easiest direction, so these rates may be tenfold off or more)", "r²SCAN+rVV10": "4.1e3, 2.5e5, 2.7e7, 3.6e8", "PBEsol": "1.1e4, 5.6e5, 4.8e7, 5.6e8", "RPBE": "1.0e5, 3.2e6, 1.7e8, 1.5e9", "fastest_over_slowest": "24, 13, 6.2, 4.1"}}, "routes_in_r²SCAN+rVV10": {"barrier for hopping, in the easiest direction": "Routes of this height span the whole plane. On the corrected potential one of them has 1 move, of 2.6 Å, and advances by (0.0, 2.6) Å.", "barrier for exchange with a surface atom": "On the corrected potential the Cu atom that is pushed out ends 3.6 Å from where the adatom was."}, "sites_and_saddles_in_r²SCAN+rVV10": {"lowest site": {"place": "a fourfold hollow", "nearest_neighbours_A": "4 Cu at 2.39", "height_over_the_clean_slab's_outermost_atom_A": 1.46, "most_displaced_atom_of_the_slab": "Cu, by 0.14 Å", "adatom's_Bader_charge_e": -0.52, "adatom's_Hirshfeld_moment_muB": 0.5, "cell's_moment_muB": 0.55, "change_in_the_work_function_eV": 0.0, "atoms_around_the_adatom_A": "Ir 0.00 0.00 0.00; Cu -1.37 1.37 -1.40; Cu -1.37 -1.37 -1.40; Cu 1.37 1.37 -1.40; Cu 1.37 -1.37 -1.40; Cu 0.00 0.00 -3.05; Cu -2.55 0.00 -3.15; Cu 0.00 -2.55 -3.15; Cu 2.55 0.00 -3.15; Cu 0.00 2.55 -3.15"}, "saddle of the hop": {"energy_over_the_lowest_site_eV": 1.166, "place": "a bridge", "nearest_neighbours_A": "2 Cu at 2.30", "height_over_the_clean_slab's_outermost_atom_A": 1.6, "most_displaced_atom_of_the_slab": "Cu, by 0.27 Å", "adatom's_Bader_charge_e": -0.41, "adatom's_Hirshfeld_moment_muB": 1.24, "cell's_moment_muB": 1.16, "change_in_the_work_function_eV": -0.03, "adatom's_rough_share_of_the_motion_along_the_path": 0.9, "atoms_around_the_adatom_A": "Ir 0.00 0.00 0.00; Cu 1.51 0.00 -1.73; Cu -1.51 0.00 -1.73; Cu -1.26 -2.46 -1.49; Cu 1.26 -2.46 -1.49; Cu -1.26 2.46 -1.49; Cu 1.26 2.46 -1.49; Cu 0.00 -1.28 -3.31; Cu 0.00 1.28 -3.31"}, "saddle of the exchange": {"energy_over_the_lowest_site_eV": 0.525, "nearest_neighbours_A": "3 Cu at 2.33, 1 Cu at 2.52, 1 Cu at 2.53", "height_over_the_clean_slab's_outermost_atom_A": 0.93, "most_displaced_atom_of_the_slab": "Cu, by 1.22 Å, with its neighbours 2 Cu at 2.27, 1 Ir at 2.33, 1 Cu at 2.42, 1 Cu at 2.56 Å", "adatom's_Bader_charge_e": -0.56, "adatom's_Hirshfeld_moment_muB": 0.0, "change_in_the_work_function_eV": 0.19, "adatom's_rough_share_of_the_motion_along_the_path": 0.41, "atoms_around_the_adatom_A": "Ir 0.00 0.00 0.00; Cu -1.64 -1.64 -0.29; Cu 1.89 -1.03 -0.90; Cu -1.03 1.89 -0.90; Cu 1.68 1.68 -0.85; Cu 0.35 0.35 -2.48; Cu -2.15 0.36 -2.52; Cu 0.36 -2.15 -2.52; Cu -3.66 -0.80 -0.91; Cu -0.80 -3.66 -0.91; Cu 0.39 2.92 -2.64; Cu 2.92 0.39 -2.64; Cu 1.71 -3.51 -0.94; Cu -3.51 1.71 -0.94; Cu -2.17 -2.17 -2.60"}, "end of the exchange": {"energy_over_the_lowest_site_eV": -1.097, "nearest_neighbours_A": "1 Cu at 2.42, 1 Cu at 2.52, 3 Cu at 2.53, 2 Cu at 2.55, 2 Cu at 2.61", "height_over_the_clean_slab's_outermost_atom_A": 0.03, "most_displaced_atom_of_the_slab": "Cu, by 2.44 Å, with its neighbours 1 Cu at 2.40, 2 Cu at 2.42, 1 Ir at 2.42 Å", "place": "in the place of the atom that it pushed out", "adatom's_Bader_charge_e": -0.63, "adatom's_Hirshfeld_moment_muB": 0.0, "change_in_the_work_function_eV": -0.05, "atoms_around_the_adatom_A": "Ir 0.00 0.00 0.00; Cu -1.30 -1.30 1.57; Cu -1.30 -1.30 -1.73; Cu 1.29 -1.30 -1.74; Cu -1.30 1.29 -1.74; Cu 1.29 1.29 -1.75; Cu -0.01 2.55 -0.02; Cu 2.55 -0.01 -0.02; Cu -2.61 0.02 0.02; Cu 0.02 -2.61 0.02; Cu -0.01 -0.01 -3.48; Cu 2.54 2.54 -0.03; Cu 2.56 -2.56 -0.02; Cu -2.56 2.56 -0.02; Cu -2.59 -2.59 0.00"}}, "clean_surface": {"work_function_eV": {"r²SCAN+rVV10": 4.57, "PBEsol": 4.61, "RPBE": 4.29}, "top_layer's_d_band_centre_from_the_Fermi_level_eV": {"r²SCAN+rVV10": {"Cu": -2.47}}}, "free_atom": {"moment_muB": {"r²SCAN+rVV10": 3.0, "PBEsol": 3.0, "RPBE": 3.0}}, "run_times": ["r²SCAN+rVV10 relaxation of a bulk metal in the DFT code (1 atoms): 8 s on 8 vCPUs (AMD EPYC).", "r²SCAN+rVV10 relaxation of a clean slab (80 atoms): 384 s on 16 vCPUs (AMD EPYC).", "search for sites and paths on the learned potential PET-MAD-S v1.6.0 (81 atoms): 138 s on 8 vCPUs (Intel Xeon).", "r²SCAN+rVV10 single points that steer the search in the DFT code, 4 runs (81 atoms): 149 to 611 s each on 16 vCPUs (AMD EPYC, Intel Xeon).", "search for sites and paths on the learned potential PET-MAD-S v1.6.0, corrected to the DFT points so far, 2 runs (81 atoms): 347 to 483 s each on 8 vCPUs (AMD EPYC, Intel Xeon).", "r²SCAN+rVV10 points that settle a minimum, and its search for lower states, in the DFT code, 2 runs (81 atoms): 752 to 977 s each on 16 vCPUs (AMD EPYC, Intel Xeon).", "r²SCAN+rVV10 points that settle a saddle, and its search for lower states, in the DFT code, 2 runs (81 atoms): 958 to 1,591 s each on 16 vCPUs (AMD EPYC, Intel Xeon).", "r²SCAN+rVV10 single point of a clean slab, with the search for lower states, in the DFT code (80 atoms): 1,776 s on 16 vCPUs (Intel Xeon).", "r²SCAN+rVV10 states of a free atom in the DFT code (1 atoms): 242 s on 8 vCPUs (AMD EPYC).", "r²SCAN+rVV10 single points for the adatom's vibrations in the DFT code, 2 runs (81 atoms): 1,140 to 1,215 s each on 16 vCPUs (AMD EPYC, Intel Xeon).", "PBEsol relaxation of a bulk metal in the DFT code (1 atoms): 7 s on 8 vCPUs (AMD EPYC).", "PBEsol relaxation of a clean slab, 2 runs (80 atoms): 16 to 204 s each on 16 vCPUs (AMD EPYC).", "PBEsol single point of a clean slab, with the search for lower states, in the DFT code (80 atoms): 272 s on 16 vCPUs (AMD EPYC).", "PBEsol states of a free atom in the DFT code (1 atoms): 30 s on 8 vCPUs (AMD EPYC).", "PBEsol points that settle a minimum, and its search for lower states, in the DFT code (81 atoms): 1,021 s on 16 vCPUs (Intel Xeon).", "PBEsol points that settle a saddle, and its search for lower states, in the DFT code, 2 runs (81 atoms): 518 to 1,913 s each on 16 vCPUs (Intel Xeon).", "RPBE relaxation of a bulk metal in the DFT code (1 atoms): 6 s on 8 vCPUs (AMD EPYC).", "RPBE relaxation of a clean slab, 2 runs (80 atoms): 18 to 228 s each on 16 vCPUs (AMD EPYC).", "RPBE single point of a clean slab, with the search for lower states, in the DFT code (80 atoms): 239 s on 16 vCPUs (AMD EPYC).", "RPBE states of a free atom in the DFT code (1 atoms): 49 s on 8 vCPUs (AMD EPYC).", "RPBE points that settle a minimum, and its search for lower states, in the DFT code (81 atoms): 434 s on 16 vCPUs (AMD EPYC).", "RPBE points that settle a saddle, and its search for lower states, in the DFT code, 2 runs (81 atoms): 940 to 1,551 s each on 16 vCPUs (AMD EPYC 9755, Intel Xeon)."]}